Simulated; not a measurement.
{"formula": "MnRu5Ga4", "space_group": "P4/mmm", "property": "Bader charges", "method": {"name": "r²SCAN, with Bader's analysis of the density", "program": "our DFT code", "known_error": "In our tests on over 100 crystals, our DFT code's and VASP's mean charges of an element differed by 0.01 e in the median, and by about 0.3 e at most, in perchlorates, where our DFT code's match a calculation with all the electrons."}, "notes": ["Sites are numbered by element in the order of the structure's list, and are given only where an element's atoms differ by 0.05 e or more.", "A Bader charge is not an oxidation state: in a salt it's usually smaller, and in an alloy it also counts how the atoms share the space.", "Our own script averages the atoms' charges, and gives any maximum of the density on a bond between two like atoms of a non-metal or metalloid to those atoms.", "Electrons between the atoms, as in an electride, count as an atom's unless the density has a maximum there.", "The remaining notes are on the crystal's structure and ground state.", "r²SCAN can give a metal moments that are too large, or that the real one lacks, and can choose the wrong order."], "caution": "The crystal's structure or ground state is in some doubt; see the notes after the results.", "values": {"mean_charges_e": {"Mn": 0.74, "Ru": -0.58, "Ga": 0.54}, "charges_of_unlike_sites_e": {"Ga1": 0.51, "Ga2": 0.56}, "mean_basin_volumes_Å3": {"Mn": 9.9, "Ru": 16.2, "Ga": 10.8}}, "structure": {"cell": {"a": 2.998, "c": 14.951}, "sites": [["Mn", "1a", 0, 0, 0], ["Ru", "1d", 0.5, 0.5, 0.5], ["Ru", "2h", 0.5, 0.5, 0.0986], ["Ru", "2h", 0.5, 0.5, 0.2983], ["Ga", "2g", 0, 0, 0.2004], ["Ga", "2g", 0, 0, 0.3997]], "relaxed_in": "r²SCAN", "starting_structure": "a calculated one from the Alexandria database"}, "ground_state": {"method": "r²SCAN", "program": "our DFT code", "energy_above_hull_meV_per_atom": 30, "magnetic_order": "antiferromagnetic", "kind_of_order_is_decided_in_this_method": false}, "notes_on_the_results": {"notes": ["The remaining notes are on the crystal's structure and ground state.", "The magnetic order is undecided, since the lowest states are too close to rank with confidence."]}, "run_times": {"this_property": ["Our DFT code, r²SCAN single point with Bader charges (20 atoms, 576 k-points, spin-polarised): 2.0 min on 16 vCPUs (AMD EPYC)."]}}